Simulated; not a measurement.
{"formula": "MgNiPt6", "space_group": "P4/mmm", "property": "relaxed structure and formation energy", "method": {"name": "r²SCAN", "program": "our DFT code", "known_error": "On magnetic metals in our tests, it missed measured formation enthalpies by 0.08 eV per atom and volumes by 2% on average. Its competing phases and elements may have used any of our builds. Put on one zero, their energies agreed within 0.13 meV per atom in nine of ten, but about one magnetic run in fifty ended in another state."}, "notes": ["A learned potential took the relaxation's first steps, and DFT finished it. No distortion of lower symmetry was looked for, except any that an order of spins or orbitals brings, so the crystal may be unstable against one.", "The values with spin–orbit coupling rest on a further run, with no atom moved and the spins started along c. All the others leave it out. In our tests on six compounds, our DFT code and VASP differed by 0.01 eV per atom on average in the coupling's effect on the formation energy.", "The hull is built from a list of measured and predicted phases of these elements, in the same method. Most of those were relaxed by a learned potential and then loosely by DFT, which in a few left the potential's cell as it was.", "In our tests the cohesive energies of 22 transition metals missed by 0.4 eV per atom on average, and a compound carries its elements' errors in proportion.", "The states at the Fermi level are averaged over about 0.1 eV.", "A label such as Pt1 counts that element's sites, in the structure's order.", "The formation energy is relative to hcp Mg, ferromagnetic fcc Ni and fcc Pt.", "Our list of phases has no other structure of this formula, so none was compared.", "r²SCAN can give a metal moments that are too large, or that the real one lacks, and can choose the wrong order."], "caution": "Some of these results are doubtful; see the notes after them.", "values": {"formation_energy_eV_per_atom": -0.352, "energy_above_hull_meV_per_atom": 16, "cohesive_energy_eV_per_atom": 5.41, "band_gap_eV": 0.0, "states_at_fermi_level_per_eV_per_atom": 0.89, "unenhanced_sommerfeld_coefficient_mJ_per_K2_per_mol_of_atoms": 2.11, "density_g_per_cm3": 17.65, "volume_Å3_per_atom": 14.74, "magnetic_order": "antiferromagnetic", "kind_of_order_is_decided_in_this_method": false, "net_moment_μB_per_formula_unit": 0.0, "formation_energy_with_spin_orbit_eV_per_atom": -0.332, "band_gap_with_spin_orbit_eV": 0.0, "states_at_fermi_level_with_spin_orbit_per_eV_per_atom": 0.93, "dimensions_of_bonding": 3, "is_polar": false, "nearest_neighbours_Å": {"Ni–Pt": 2.72, "Pt–Pt": 2.72, "Mg–Pt": 2.75}, "neighbours": {"Mg": "12 Pt (4 at 2.75 and 8 at 2.79 Å) [cuboctahedron]", "Ni": "12 Pt (8 at 2.72 and 4 at 2.75 Å) [cuboctahedron]", "Pt1": "4 Mg at 2.75 Å and 8 Pt at 2.79 Å [cuboctahedron]", "Pt2": "8 Pt at 2.72 Å and 4 Ni at 2.75 Å [cuboctahedron]", "Pt3": "2 Ni at 2.72 Å, 8 Pt (2 at 2.72, 4 at 2.75 and 2 at 2.79 Å) and 2 Mg at 2.79 Å [cuboctahedron]"}, "shortest_distances_of_other_pairs_Å": {"Mg–Mg": 3.89, "Ni–Ni": 3.89, "Mg–Ni": 3.9}, "lowest_mixture_of_other_formulas": [{"formula": "NiPt2", "space_group": "I4/mmm", "share_of_atoms": 0.375, "formation_energy_eV_per_atom": -0.125, "structure_is_from": "Alexandria"}, {"formula": "MgPt3", "space_group": "Pm-3m", "share_of_atoms": 0.375, "formation_energy_eV_per_atom": -0.625, "structure_is_from": "the Materials Project"}, {"formula": "MgPt7", "space_group": "Fm-3m", "share_of_atoms": 0.25, "formation_energy_eV_per_atom": -0.348, "structure_is_from": "the Materials Project"}], "energy_above_that_mixture_meV_per_atom": 16}, "structure": {"cell": {"a": 3.887, "c": 7.806}, "sites": [["Mg", "1a", 0, 0, 0], ["Ni", "1b", 0, 0, 0.5], ["Pt", "1c", 0.5, 0.5, 0], ["Pt", "1d", 0.5, 0.5, 0.5], ["Pt", "4i", 0, 0.5, 0.2558]], "relaxed_in": "r²SCAN", "before_relaxation": {"source": "a calculated one from the Alexandria database", "space_group": "P4/mmm", "cell": {"a": 3.911, "c": 7.905}, "sites": [["Mg", "1a", 0, 0, 0], ["Ni", "1b", 0, 0, 0.5], ["Pt", "1c", 0.5, 0.5, 0], ["Pt", "1d", 0.5, 0.5, 0.5], ["Pt", "4i", 0, 0.5, 0.2556]]}}, "notes_on_the_results": {"notes": ["The magnetic order is undecided, since the lowest states are too close to rank with confidence.", "In its magnetic order, a distortion strains the crystal by up to 0.4% and shifts atoms by up to 0.02 Å, which is averaged out in the structure that is given."]}, "run_times": {"relaxation_and_ground_state": ["The learned potential PET-OMat, first guess at the structure, which DFT may not use (8 atoms): 7 s on 4 vCPUs (Intel Xeon).", "Our DFT code, r²SCAN single point, 7 runs (8 atoms, spin-polarised): from 22 s (72 k-points) to 97 s (810 k-points) on 4 vCPUs (AMD EPYC), summing to 5.5 min.", "Our DFT code, r²SCAN single point (32 atoms, 100 k-points, spin-polarised, light settings): 33 s on 16 vCPUs (AMD EPYC).", "Our DFT code, r²SCAN relaxation (8 atoms, 300 k-points, spin-polarised, 5 steps): 25 s on 16 vCPUs (AMD EPYC).", "Our DFT code, r²SCAN single point, 4 runs (light settings): from 10 s (8 atoms, 384 k-points) to 40 s (16 atoms, 200 k-points, spin-polarised) on 4 vCPUs (AMD EPYC), summing to 2.0 min.", "Our DFT code, r²SCAN single point, 7 runs (spin-polarised): from 24 s (16 atoms, 250 k-points, light settings) to 5.4 min (32 atoms, 512 k-points) on 16 vCPUs (AMD EPYC), summing to 11 min.", "Our DFT code, r²SCAN relaxation, 4 runs (spin-polarised): from 33 s (16 atoms, 160 k-points, 5 steps) to 4.0 min (32 atoms, 512 k-points, 4 steps) on 16 vCPUs (AMD EPYC), summing to 8.2 min.", "Our DFT code, r²SCAN single point with band energies (32 atoms, 512 k-points, bands at 122 k-points, spin-polarised): 5.8 min on 16 vCPUs (AMD EPYC).", "Our DFT code, r²SCAN single point with density of states (32 atoms, 48 k-points, 384-point k-mesh for the density of states, spin-polarised): 73 s on 16 vCPUs (AMD EPYC).", "Our DFT code, r²SCAN+SOC single point with density of states (32 atoms, 48 k-points, 384-point k-mesh for the density of states): 4.7 min on 16 vCPUs (AMD EPYC).", "Together these used 9.1 vCPU-hours."]}}